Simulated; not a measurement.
{"property": "capture of carriers at a defect's level", "host": "wurtzite AlN", "formula": "AlN", "space_group": "P6_3mc", "defect": "Au on a site of Al", "symbol": "Au_Al", "level": "(+2/+1)", "series": ["Capture at the levels of Au_Al in wurtzite AlN", "Capture at the (+2/+1) level of Au_Al in wurtzite AlN, alone and with a neighbouring defect", "Capture at the (+2/+1) level of defects on a site of Al in wurtzite AlN", "Capture at the (+2/+1) level of Au on a cation's site, in several hosts"], "method": "Every value is calculated by DFT, and not measured, in our plane-wave PAW DFT code. Each is under its method's name: the screened hybrid HSE06; DD-r²SCAN, which is r²SCAN with a share of 1/ε∞ = 0.236 of unscreened exact exchange; the middle-range hybrid HISS; or plain r²SCAN, whose gap is too narrow. The cell has 160 sites, on r²SCAN's lattice, with one mean-value k-point and smooth cutoffs centred on 480 eV (HSE06 and HISS) and 510 eV (DD-r²SCAN and r²SCAN). Each charge's start came from a search of many sites, shapes and spins in r²SCAN and HSE06. HSE06 relaxed those starts. To find two states that a downhill path joins, one charge's structure is then given the other charge and relaxed. Each method relaxed both states at those spins, and followed each along the line through the minima, with closed shells kept unpolarised. Lower electronic states were searched for at both minima's structures, and not at the other points. The points take a looser SCF tolerance than the default, which moved a test's energy by under 0.2 meV. Where the carrier leaves its orbital on the defect, the difference of the two curves is extended as a straight line. Levels have Kumagai and Oba's correction (Phys. Rev. B 89, 195205), and count from that method's own band edges. The ions beyond the cell are added, as a second vibration that a point charge displaces, to the relaxation energies, Huang–Rhys factors, light, barriers and cross-sections. Cross-sections follow Alkauskas, Yan and Van de Walle (Phys. Rev. B 90, 075202), on each method's anharmonic curves. All take HSE06's electron–phonon coupling with the bands within 26 meV of the edge, uncorrected for the cell's charge, and a point charge's Sommerfeld factor at HSE06's harmonic mean mass. That analysis is by our own code. There is no spin–orbit coupling, dispersion term, vibrational entropy or narrowing of the gap by vibrations.", "lab_check": {"result": "This kind missed most of the marks that were set before it was compared with measurements. Only its levels passed. The figures are HSE06's, mostly for Si, Ge and GaN, and no gate oxide or silicon nitride was checked.", "levels": "Passed in HSE06 and DD-r²SCAN, and missed in the other two. 55 of 57 were found, and missed by 0.13 eV on average (10% of the gap), and by up to 0.67. DD-r²SCAN's missed by 0.13, HISS's by 0.18 and r²SCAN's by 0.28. Differences within a host missed by 0.14 eV, which is 90% of their mean size, though those over 0.2 eV had the right sign in 93% of pairs. The only three in oxides (Ga₂O₃ and ZnO) were all about 0.4 eV too shallow (34 to 71% of their depth). HSE06's gaps of GaN and AlN are 8% too narrow, and the other hybrids' 5 to 16% too wide. Oxides' gaps may be further off.", "relaxation_energies": "Missed. 20 were too large by 0.17 eV on average (53% of the measured mean), as an offset and not a factor, and the other hybrids' were larger still. In GaN about 0.07 eV of that comes from how the measured ones are defined. Changes within a host were good to 28%, and those over 0.1 eV had the right sign in 96% of pairs. Ten phonon energies were 37% too low, largely as they leave out the ions beyond the cell.", "light": "Missed. All 16 energies were too low, by 0.45 eV on average (17%; DD-r²SCAN's missed by 12% and HISS's by 11%) and by up to 1.3 in ZnO, though changes over 0.2 eV within a host all had the right sign. Ten widths in GaN were within 11% on average, but their order was unreliable.", "cross_sections": "Missed badly. 30 of 44 got a value. The 16 that release under three times their relaxation energy were off by a median factor of 10, and by up to 10⁵. The other 14 were off by a median factor of about 6,000, and by up to 10¹⁰ or more, nearly all too low, as were all 7 at attractive centres.", "barriers": "Missed. The cross-sections' own had a value for only 11, which missed by 0.02 eV on average, or as much as their size. Of the 16 classical barriers on the curves, 8 were under 0.1 eV, and the rest were 0.12 to 2.3 eV. So a high barrier or a small cross-section here doesn't show that the real capture is slow."}, "known_error": "A random sample, of 69 levels of 25 defects, was repeated in HSE06 in a cell about twice as large, at one k-point. In gaps over 2 eV the levels moved by 0.3% of the gap on average, the relaxation energies by 1.5% of their mean and the barriers by 5% of theirs. In narrower gaps those were 1.3%, 7% and 27%, the last mostly in a few cases. Cross-sections typically moved under twofold, but at worst by over 10⁵ (in Ge). By the later, fuller set of those repeats, about one in nine distances between the minima, and one in seven Huang–Rhys factors, moved by 10% or more. Searching 26 crossings in all coordinates changed their barriers by about 20% of their mean, and lowered 5 by over 0.1 eV. In a small cell, VASP's HSE06 repeated 172 sums of the two relaxation energies to 0.3% of their mean in the wider gaps, and to 0.5% in the narrower. In one more it ended in another electronic state, and was 55% higher. A barrier that rests on an extended curve is rough. Searching 47 defects again, with three times the random moves, found a state that was over 0.1 eV lower at 5 of their 154 stable charges (3%), all in oxides.", "definitions": "Q is the mass-weighted distance along the straight line from the higher charge's minimum (x = 0) to the lower's (x = 1). A charge's relaxation energy is its energy at the other's structure above its own minimum. Its phonon energy is from the cell's curvature along Q about that minimum, and its Huang–Rhys factor counts the phonons in its relaxation. A barrier on the curves is the least classical energy at which the two states meet, with the carrier at its band's edge. Tunnelling or a crossing off the line can make a real activation energy far lower, and a repulsive centre's field adds to it. Marcus's is (released − λ)²/4λ, for the mean relaxation energy λ, where the two are within twofold. A capture is inverted if it releases more than the final charge's relaxation energy. Light's energies are vertical ones, between the level and that band's edge. They're given where they lie in the gap and both charges keep the carrier on the defect, and don't show that it glows. A width is at half height, for a Gaussian. It takes one vibration along the line for all those in the cell, and so is narrower than they would give wherever soft and stiff ones both take part. A cross-section is for direct capture by many phonons alone, into one final structure, and is the coefficient over √(3kT/m), with the density-of-states mass. It leaves out capture through excited or hydrogen-like states, other vibrations, Auger capture and light, so a real one can be far larger. The carrier is taken to be in its band, though many oxides trap holes by themselves. A host's atom between the sites, with an empty site beside it, has sometimes just swung aside by about 1 Å, with its bonds whole. A small v is a vacancy.", "notes_with_values_in_HSE06_unless_they_name_another_method": ["Some of these results are doubtful; see the notes after them."], "band_gap_eV": {"HSE06": 5.59, "DD-r²SCAN": 6.65, "HISS": 6.62, "r²SCAN": 4.91}, "level_above_valence_band_eV": {"HSE06": 0.04, "DD-r²SCAN": 0.35, "HISS": 0.5, "r²SCAN": -0.3}, "distance_between_the_minima_u½Å": {"HSE06": 3.61, "DD-r²SCAN": 3.36, "HISS": 5.65, "r²SCAN": 2.58}, "longest_move_of_an_atom_Å": {"HSE06": 0.27, "DD-r²SCAN": 0.26, "HISS": 0.69, "r²SCAN": 0.2}, "part_of_each_relaxation_energy_from_ions_beyond_the_cell_eV": 0.2, "states": [{"charge": 2, "net_spin_μB": 2, "structure_in_HSE06": "One Au lies on a 4-fold site of Al, with 5 N at 2.06 to 2.63 Å.", "relaxation_is_a_rough_one_from_an_extended_curve_in": "r²SCAN", "relaxation_energy_eV": {"HSE06": 0.56, "DD-r²SCAN": 0.58, "HISS": 0.81, "r²SCAN": 0.42}, "phonon_energy_meV": {"HSE06": 16, "DD-r²SCAN": 17, "HISS": 36, "r²SCAN": 17}, "Huang_Rhys_factor": {"HSE06": 24.0, "DD-r²SCAN": 24.0, "HISS": 19.0, "r²SCAN": 15.0}}, {"charge": 1, "net_spin_μB": 3, "structure_in_HSE06": "One Au lies on a 4-fold site of Al, with 4 N at 2.11 to 2.12 Å.", "relaxation_energy_eV": {"HSE06": 0.87, "DD-r²SCAN": 0.86, "HISS": 2.17, "r²SCAN": 0.58}, "phonon_energy_meV": {"HSE06": 22, "DD-r²SCAN": 23, "HISS": 53, "r²SCAN": 22}, "Huang_Rhys_factor": {"HSE06": 33.0, "DD-r²SCAN": 31.0, "HISS": 39.0, "r²SCAN": 19.0}}], "electron_capture": {"reaction": "Au_Al(+2) + e⁻ → Au_Al(+1)", "centre": "attractive", "energy_released_eV": {"HSE06": 5.56, "DD-r²SCAN": 6.3, "HISS": 6.12, "r²SCAN": 5.21}, "barrier_rests_on_an_extended_curve_in": "HSE06, DD-r²SCAN and r²SCAN", "barrier_on_the_curves_eV": {"HSE06": "over 2.5", "DD-r²SCAN": "over 2.5", "HISS": "over 2.5", "r²SCAN": "over 2.5"}, "Marcus's_barrier_eV": {"HSE06": "over 2.5", "DD-r²SCAN": "over 2.5", "r²SCAN": "over 2.5"}, "emitted_light_eV": {"HSE06": 4.69, "DD-r²SCAN": 5.44, "HISS": 3.95, "r²SCAN": 4.63}, "its_width_at_0_K_eV": {"HSE06": 0.47, "DD-r²SCAN": 0.47, "HISS": 0.48, "r²SCAN": 0.43}, "doubts_on_the_cross_section": "In HSE06 the capture releases over three times its relaxation energy, where one vibration gives far too little, and other routes usually take over. An attractive centre often captures much faster through its hydrogen-like states.", "direct_multiphonon_cross_section_at_300_K_cm²": {"HSE06": "under 1e-24", "DD-r²SCAN": "under 1e-24", "r²SCAN": "under 1e-24"}, "in_HSE06": {"coupling_eV_per_u½Å": 0.0041, "coupling_taken_at": "Au_Al(+1)", "Sommerfeld_factor_at_300_K": 22.0}}, "hole_capture": {"reaction": "Au_Al(+1) + h⁺ → Au_Al(+2)", "centre": "repulsive", "energy_released_eV": {"HSE06": 0.04, "DD-r²SCAN": 0.35, "HISS": 0.5, "r²SCAN": -0.3}, "barrier_on_the_curves_eV": {"DD-r²SCAN": 0.03}, "Marcus's_barrier_eV": {"HSE06": 0.16, "DD-r²SCAN": 0.05, "r²SCAN": 0.32}, "absorbed_light_that_frees_the_carrier_eV": {"HSE06": 0.91, "DD-r²SCAN": 1.21, "HISS": 2.67, "r²SCAN": 0.28}, "direct_multiphonon_cross_section_at_300_K_cm²": {"HSE06": 2.5e-19, "DD-r²SCAN": 3.5e-17, "r²SCAN": 1.5e-23}, "its_range_among_the_hybrids_in_decades": 2.1, "in_HSE06": {"coupling_eV_per_u½Å": 0.043, "coupling_taken_at": "Au_Al(+2)", "Sommerfeld_factor_at_300_K": 0.0011, "coefficient_at_300_K_cm³_per_s": 2.3e-12, "cross_section_cm²": {"150 K": 9.3e-22, "450 K": 2.5e-18}, "its_activation_energy_near_300_K_eV": 0.17}}, "agreement_between_methods": {"the_level_lies": {"in the gap's lower half": "HSE06, DD-r²SCAN and HISS", "outside the gap": "r²SCAN"}, "the_lower_barrier_on_the_curves_is": {"the hole's": "HSE06, DD-r²SCAN, HISS and r²SCAN"}, "the_electron's_capture_is": {"inverted": "HSE06, DD-r²SCAN, HISS and r²SCAN"}, "the_hole's_capture_is": {"not inverted": "HSE06, DD-r²SCAN, HISS and r²SCAN"}, "range_of_λ_among_the_hybrids_as_percent_of_its_mean": 80}, "atoms_in_HSE06": {"orbital_that_takes_the_carrier": "By Löwdin's projections at x = 0.5 and one k-point, which can make like atoms differ, it has 34% on N1 (mostly p), 25% on Au1 (mostly d), 6% on N2 (mostly p), 6% on N4 (mostly p), 6% on N3 (mostly p) and 5% on N5 (mostly p), and 3% on the half of the atoms that is furthest from the defect.", "bonds_and_near_distances_that_change_most_Å_from_+2_to_+1": ["Al4–N5 2.130 → 1.928", "N1–Al3 1.961 → 1.896", "N1–Al1 1.959 → 1.895", "Al2–N1 1.959 → 1.895", "N1–Au1 2.061 → 2.115", "Al5–N6 1.929 → 1.906"], "columns": "atom | place at x = 0, in Å from the defect's middle | move to x = 1, in Å | moments at x = 0 and 1, in μB | Bader charges likewise", "nearest_atoms": ["Au1 | 0.00 0.00 0.00 | 0.00 0.00 0.21 | 0.46 0.85 | 0.83 0.68", "N1 | 0.00 0.00 2.06 | 0.00 0.00 0.27 | 0.01 0.36 | -1.76 -1.92", "N2 | 1.77 -1.02 -0.40 | -0.04 0.02 -0.05 | 0.36 0.39 | -1.81 -1.89", "N3 | -1.78 -1.02 -0.41 | 0.04 0.02 -0.05 | 0.36 0.39 | -1.81 -1.89", "N4 | 0.00 2.06 -0.40 | 0.00 -0.05 -0.05 | 0.36 0.39 | -1.81 -1.89", "N5 | 0.00 0.00 -2.63 | 0.00 0.00 -0.23 | 0.02 0.03 | -2.29 -2.46", "Al1 | -1.60 -0.92 2.70 | 0.00 0.00 0.05 | 0.00 0.02 | 2.48 2.48", "Al2 | 1.60 -0.92 2.70 | 0.00 0.00 0.05 | 0.00 0.02 | 2.48 2.48", "Al3 | 0.00 1.86 2.70 | 0.00 -0.01 0.06 | 0.00 0.02 | 2.48 2.48", "Al4 | 0.00 0.00 -4.76 | 0.00 0.00 -0.02 | 0.00 0.00 | 2.47 2.48", "N6 | 1.55 -0.89 -5.29 | 0.01 -0.01 -0.05 | 0.00 0.00 | -2.47 -2.48", "Al5 | 1.55 -0.90 -7.22 | 0.00 0.00 -0.03 | 0.00 0.00 | 2.48 2.48"]}, "curves_in_HSE06": {"columns": "x | Q in u½Å | the cell's energy in eV above its own minimum, of Au_Al(+2) | of Au_Al(+1). Brackets mark a point that the curve leaves out, as one charge's electrons are changing their state there or before it, and a dash one that wasn't obtained.", "points": ["-1.74 | -6.26 | 2.700 | (5.676)", "-1.42 | -5.13 | 1.486 | 4.156", "-1.06 | -3.83 | 0.679 | 2.882", "-0.61 | -2.20 | 0.184 | 1.725", "0.00 | 0.00 | 0.000 | 0.670", "0.25 | 0.90 | 0.024 | 0.382", "0.50 | 1.80 | 0.092 | 0.173", "0.75 | 2.71 | 0.202 | 0.044", "1.00 | 3.61 | 0.357 | 0.000", "1.45 | 5.22 | (0.764) | 0.154", "1.87 | 6.76 | (1.294) | 0.624", "2.28 | 8.23 | – | 1.429", "2.68 | 9.67 | – | 2.638"]}, "host_crystal": {"primitive_cell_Å": ["3.1071 0.0000 0.0000", "-1.5536 2.6908 0.0000", "0.0000 0.0000 4.9789"], "supercell_matrix": [[-4, 0, 0], [1, -2, 2], [2, 5, 0]], "nearest_image_Å": 12.4, "means_over_directions_in_r²SCAN": {"optical_permittivity": 4.24, "static_permittivity": 8.23, "mean_longitudinal_optical_phonon_meV": 113}, "masses_of_one_band_and_valley_in_HSE06": {"electron": {"density_of_states": 0.3, "harmonic_mean": 0.3}, "hole": {"density_of_states": 1.6, "harmonic_mean": 0.64}}}, "notes_on_the_results": {"notes_with_values_in_HSE06_unless_they_name_another_method": ["At the other charge's structure Au_Al(+1) has a lower electronic state than the one whose values are given: by 1.20 eV in HISS (net spin 1 μB).", "In HISS an atom ended over 0.25 Å from its start, so the values are for another structure than HSE06's.", "In HISS an atom moves by over 0.6 Å, so one straight vibration describes the change only roughly.", "In r²SCAN the level lies outside the gap, so one of the two charges would give up its carrier to a band."]}, "run_times": ["HSE06 relaxation and search for lower electronic states in our DFT code, 3 runs (160 atoms): 22 to 36 s each on one H100.", "HSE06 in our DFT code: both charges' relaxations, the points of both curves, and the searches for lower electronic states (160 atoms): 164 s on one H100.", "HSE06 relaxation of the perfect supercell, and band edges in the primitive cell, in our DFT code (160 atoms): 16 s on one H200.", "HSE06 electron–phonon couplings with the band edges in our DFT code (160 atoms): 103 s on one H100.", "DD-r²SCAN in our DFT code: both charges' relaxations, the points of both curves, and the searches for lower electronic states (160 atoms): 177 s on one H100.", "DD-r²SCAN relaxation of the perfect supercell, and band edges in the primitive cell, in our DFT code (160 atoms): 17 s on one H200.", "HISS in our DFT code: both charges' relaxations, the points of both curves, and the searches for lower electronic states (160 atoms): 214 s on one H100.", "HISS relaxation of the perfect supercell, and band edges in the primitive cell, in our DFT code (160 atoms): 34 s on one H200.", "r²SCAN in our DFT code: both charges' relaxations, the points of both curves, and the searches for lower electronic states (160 atoms): 729 s on 32 vCPUs (Intel Xeon).", "r²SCAN relaxation of the perfect supercell, and band edges in the primitive cell, in our DFT code (160 atoms): 12 s on one H200."]}